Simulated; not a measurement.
{"formula": "Ba2Eu2Sb2O", "space_group": "I4/mmm", "property": "relaxed structure and formation energy", "method": {"name": "r²SCAN+rVV10", "program": "dft"}, "notes": ["A learned potential took the relaxation's first steps, and DFT finished it. No distortion of lower symmetry was looked for, except any that an order of spins or orbitals brings, so the crystal may be unstable against one.", "The hull is built from a list of measured and predicted phases of these elements, in the same method. Most of those were relaxed by a learned potential and then loosely by DFT, which in a few left the potential's cell as it was.", "The states at the Fermi level are averaged over about 0.1 eV.", "Our list of phases has no other structure of this formula, so none was compared.", "r²SCAN can make the volume of a compound of divalent Eu 5% too small."], "caution": "Some of these results are doubtful; see the notes after them.", "values": {"formation_energy_eV_per_atom": -1.897, "energy_above_hull_meV_per_atom": 0, "cohesive_energy_eV_per_atom": 4.42, "band_gap_eV": 0.0, "states_at_fermi_level_per_eV_per_atom": 0.1, "unenhanced_sommerfeld_coefficient_mJ_per_K2_per_mol_of_atoms": 0.23, "density_g_per_cm3": 6.31, "volume_Å3_per_atom": 31.51, "magnetic_order": "ferromagnetic", "kind_of_order_is_decided_in_this_method": false, "net_moment_μB_per_formula_unit": 13.98, "formation_energy_with_spin_orbit_eV_per_atom": -1.9, "band_gap_with_spin_orbit_eV": 0.0, "states_at_fermi_level_with_spin_orbit_per_eV_per_atom": null, "dimensions_of_bonding": 3, "is_polar": false, "nearest_neighbours_Å": {"Eu–O": 2.49, "Ba–O": 2.98, "Eu–Sb": 3.39}, "neighbours": {"Ba": "1 O at 2.98 Å and 5 Sb (4 at 3.59 and 1 at 3.61 Å)", "Eu": "2 O at 2.49 Å (180° apart), 4 Sb at 3.39 Å and 4 Eu at 3.52 Å", "Sb": "4 Eu at 3.39 Å and 5 Ba (4 at 3.59 and 1 at 3.61 Å)", "O": "4 Eu at 2.49 Å and 2 Ba at 2.98 Å [OEu₄Ba₂ octahedron]"}, "shortest_distances_of_other_pairs_Å": {"Ba–Eu": 3.88}, "lowest_mixture_of_other_formulas": [{"formula": "Eu4Sb2O", "space_group": "I4/mmm", "share_of_atoms": 0.5, "formation_energy_eV_per_atom": -1.844, "structure_is_from": "the Materials Project"}, {"formula": "Ba4Sb2O", "space_group": "I4mm", "share_of_atoms": 0.5, "formation_energy_eV_per_atom": -1.814, "structure_is_by_analogy": true}], "energy_above_that_mixture_meV_per_atom": -68}, "structure": {"cell": {"a": 4.983, "c": 17.763}, "sites": [["Ba", "4e", 0, 0, 0.1677], ["Eu", "4c", 0, 0.5, 0], ["Sb", "4e", 0, 0, 0.3709], ["O", "2a", 0, 0, 0]], "relaxed_in": "r²SCAN+rVV10", "before_relaxation": {"source": "a calculated one, made by putting other elements into a structure from the Materials Project or the Crystallography Open Database and relaxing it with the learned potential PET-OMat", "space_group": "I4/mmm", "cell": {"a": 5.019, "c": 18.056}, "sites": [["Ba", "4e", 0, 0, 0.1693], ["Eu", "4c", 0, 0.5, 0], ["Sb", "4e", 0, 0, 0.3717], ["O", "2a", 0, 0, 0]]}}, "notes_on_the_results": {"notes": ["The values with spin–orbit coupling rest on a further run, with no atom moved and the spins started along c. All the others leave it out. The states vary steeply with energy near the Fermi level, so their average can be far from the density at that level itself.", "The formation energy is relative to bcc Ba, distorted bcc Eu (antiferromagnetic in r²SCAN+rVV10), rhombohedral Sb and O₂ molecules.", "The relaxed crystal is itself among the listed phases, one from OQMD.", "The magnetic order is undecided, since the lowest states are too close to rank with confidence.", "It has no gap, as the valence and conduction bands overlap, by at least 0.36 eV. r²SCAN puts europium's filled 4f states too high, which often closes a gap, and then makes its magnetic order unreliable. In that functional the crystal's electrons nearly fill whole bands, so the real one may well be a semiconductor.", "With spin–orbit coupling it has no gap, as the valence and conduction bands, of both spins together, overlap by at least 0.13 eV. Without it there is none, as they overlap by at least 0.18 eV. The two overlaps come from different k-points, so a change in them needn't all be the coupling's.", "r²SCAN+rVV10 can choose the wrong magnetic order in a metal."], "on_the_method": {"known_error": "On compounds with a large volume per atom in our tests, it missed measured formation enthalpies by 0.06 eV per atom and volumes by 1.7% on average. Its competing phases and elements may have used any of our builds. Put on one zero, their energies agreed within 0.13 meV per atom in nine of ten, but about one magnetic run in fifty ended in another state."}}, "run_times": {"relaxation_and_ground_state": ["r²SCAN+rVV10 single point, 3 runs (7 atoms, spin-polarised): from 21 s (75 k-points) to 28 s (256 k-points, light settings) on 4 vCPUs (Intel Xeon), summing to 75 s.", "r²SCAN+rVV10 single point, 11 runs (spin-polarised): from 11 s (7 atoms, 243 k-points, light settings) to 2.3 min (28 atoms, 64 k-points, light settings) on 16 vCPUs (Intel Xeon), summing to 6.3 min.", "r²SCAN+rVV10 relaxation (7 atoms, 243 k-points, spin-polarised, 5 steps): 19 s on 16 vCPUs (Intel Xeon).", "r²SCAN+rVV10 single point with band energies, 4 runs (7 atoms, 392 k-points, spin-polarised): from 7 s (bands at 11 k-points) to 31 s (bands at 346 k-points) on 16 vCPUs, summing to 78 s.", "r²SCAN+rVV10 single point with density of states (7 atoms, 147 k-points, 1,176-point k-mesh for the density of states, spin-polarised): 29 s on 16 vCPUs (Intel Xeon).", "r²SCAN+rVV10+SOC single point with density of states (7 atoms, 147 k-points, 1,176-point k-mesh for the density of states): 80 s on 16 vCPUs (Intel Xeon).", "r²SCAN+rVV10+SOC single point with band energies (7 atoms, 147 k-points, bands at 10 k-points): 20 s on 16 vCPUs (Intel Xeon).", "Together these used 2.8 vCPU-hours."]}}